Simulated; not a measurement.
{"formula": "RhSbTe", "space_group": "P2_13", "property": "Pockels effect", "method": {"name": "r²SCAN perturbation theory for χ⁽²⁾, the Raman tensors, the Born charges and the vibrations at Γ, in a clamped cell at 0 K and at low optical frequency", "program": "The DFT code, with our own scripts for combining those by Veithen, Gonze and Ghosez's formula", "known_error": "In our tests on three crystals whose gaps in r²SCAN are under 1.5 eV, CdSe's r was 0.9 times the measured one, GaAs's 1.4 times, and CuCl's had the wrong sign."}, "notes": ["r is in Voigt's notation, with x, y and z along a, b and c. Symmetry gives the entries that aren't listed, and all change sign in the inverted crystal.", "Each largest value is over all polarisations of the light and directions of the field. The field's sense, which isn't given, is the one that makes r positive, and its parts' signs follow that.", "A field E changes the refractive index n by −n³rE/2.", "A direction in square brackets is a lattice vector's.", "The values leave out spin–orbit coupling."], "caution": "The crystal's structure or ground state is in some doubt; see the notes after the results.", "structure": {"cell": {"a": 6.448}, "sites": [["Rh", "4a", 0.0021, 0.0021, 0.0021], ["Sb", "4a", 0.6266, 0.6266, 0.6266], ["Te", "4a", 0.3738, 0.3738, 0.3738]], "relaxed_in": "r²SCAN", "starting_structure": "a calculated one from the Materials Project"}, "values": {"largest_r_pm_per_V": 0.32, "largest_n3r_pm_per_V": 36.1, "largest_n3r_over_the_permittivity_along_the_field_pm_per_V": 1.22, "of_the_largest_r": {"light_polarised": "along [111]", "field": "along [111]", "electrons_part_pm_per_V": 0.53, "ions_part_pm_per_V": -0.21, "clamped_permittivity_along_the_field": 29.5, "vibrations_that_give_most": [{"frequency_cm-1": 144, "part_pm_per_V": -0.13, "kinetic_energy": "46% on Te, 39% on Sb and 15% on Rh"}, {"frequency_cm-1": 93, "part_pm_per_V": -0.06, "kinetic_energy": "41% on Te, 40% on Sb and 19% on Rh"}, {"frequency_cm-1": 193, "part_pm_per_V": -0.04, "kinetic_energy": "53% on Te and 41% on Sb"}]}, "r_pm_per_V": {"r41": 0.28}, "electrons_parts_pm_per_V": {"r41": 0.46}, "ions_parts_pm_per_V": {"r41": -0.18}, "refractive_index": 4.813}, "ground_state": {"method": "r²SCAN", "program": "dft", "energy_above_hull_meV_per_atom": 0, "magnetic_order": "none"}, "notes_on_the_results": {"notes": ["The electrons' response keeps r²SCAN's own gap, which is about 0.7 eV on its k-mesh, though a mesh can miss the band edges. The cell is clamped, as above its acoustic resonances, so the part that a piezoelectric strain adds is left out.", "The product n³r is largest for about the same light and field as r.", "The ratio of n³r to the clamped permittivity along the field is largest for about the same light and field as r.", "The remaining notes are on the crystal's structure and ground state.", "Without spin–orbit coupling, a narrow gap in r²SCAN of a compound of Sb, Te, Hg or Tl can be too wide as well as too narrow."]}, "run_times": {"this_property": ["r²SCAN DFPT Raman tensors and χ⁽²⁾ with their ground state (12 atoms, 4×4×4 k-mesh, 8×8×8 k-mesh for the density and further k-points of its own for the field's response): 7.1 min on 16 vCPUs (Intel Xeon).", "r²SCAN DFPT Γ-point phonons, permittivity and Born charges with their ground state (12 atoms, 128 k-points, further k-points of its own for the field's response): 7 s on one H100 GPU.", "Together these used 1.9 vCPU-hours and 7 s of an H100."]}}